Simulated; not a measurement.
{"formula": "Sr2BiScO6", "space_group": "P2_1/c", "property": "point defect", "of": {"defect": "Bi on Sc's site"}, "method": {"name": "r²SCAN supercell at one k-point, searched from several starting structures in PBEsol, relaxed in VASP, given its energies by single points in our DFT code, corrected for its size, and set against HSE06's band edges", "program": "VASP 6.6.1 for the supercells' structures, with our DFT code for their energies, our DFT code for the band edges and the permittivity, and pydefect 0.10.1 for the correction", "known_error": "This sort of defect wasn't checked systematically, but donors' levels deeper than 0.1 eV were 0.4 eV from measured ones on average, and anion vacancies' 0.6 eV; formation energies were 0.5 eV off for Schottky and Frenkel pairs, nearly all in halides, and a like calculation of neutral oxygen vacancies was 0.8 eV off. All those tests but the oxygen vacancies' had VASP's energies for the supercells, and not our DFT code's. The cells weren't relaxed again in our DFT code, which would usually change the energies only slightly. A capture's relaxation and emission peak are more sensitive to that."}, "notes": ["Charges from +2 to 0 were calculated, in a supercell of 80 atoms whose images lie 11.6 Å apart. There, at one mean-value k-point, away from Γ, VASP relaxed eight defect structures with PBEsol, and then, with r²SCAN, the best at each charge that the defect held. A relaxation stops, often at its first step in the second functional, once it is predicted to gain under 4 meV more in the first or 8 meV in the second, and that gain is counted. One that runs out of steps may have up to 50 meV left. The size correction (after Kumagai and Oba) uses a static permittivity of 19 to 22 by axis.", "Only the nearest neighbours are listed, so longer bonds may be left out. In such a compound of Bi, HSE06's gap may be too wide as well as too narrow, and the levels' depths err with it. The edges' error also passes into the formation energies of charged states, and of those with a shallow or localised carrier.", "The remaining notes are on the crystal's structure and ground state.", "The gap in r²SCAN is typically 20 to 30% too narrow, by our tests."], "caution": "Some of these results are doubtful; see the notes after them.", "values": {"host_band_gap_eV": 3.71, "stable_charges": [2, 0], "further_charges_may_be_stable": true, "transition_levels": [{"charges": "+2/0", "above_valence_band_eV": 2.25, "below_conduction_band_eV": 1.46}], "formation_energy_with_fermi_level_at_valence_band_top_eV": {"+2": -3.6, "+1": -1.31, "0": 0.91}, "formation_energy_with_fermi_level_in_mid_gap_eV": 0.11, "growth_for_these_energies": {"favours_the_defect": "most", "chemical_potentials_from_elements_at_0_K_eV": {"Bi": -1.75, "Sc": -8.24}, "in_equilibrium_with": ["O₂ gas at 1000 K and 1 bar", "solid Sr₂Bi₂O₅ from the Materials Project"]}, "opposite_growth": {"chemical_potentials_from_elements_at_0_K_eV": {"Bi": -2.32, "Sc": -8.14}, "in_equilibrium_with": ["O₂ gas at 1000 K and 1 bar", "solid SrSc₂O₄ from the Materials Project", "solid SrO from the Materials Project"], "adds_to_formation_energy_eV": 0.68}, "capture_of_a_carrier": {"charge_before": 0, "captures": "hole", "zero_phonon_line_eV": 2.21, "relaxation_energy_eV": 0.57, "mean_phonon_energy_meV": 71, "huang_rhys_factor": null, "classical_barrier_to_nonradiative_capture_eV": null, "emission_peak_if_radiative_eV": 1.64, "emission_width_at_300_K_eV": 0.51}}, "structure": {"cell": {"a": 5.784, "b": 5.827, "c": 10.031, "beta": 125.2}, "sites": [["Sr", "4e", 0.2572, 0.0334, 0.7501], ["Bi", "2a", 0, 0, 0], ["Sc", "2d", 0.5, 0, 0.5], ["O", "4e", 0.1758, 0.0187, 0.2499], ["O", "4e", 0.2512, 0.7135, 0.0391], ["O", "4e", 0.3257, 0.2134, 0.0391]], "relaxed_in": "r²SCAN", "starting_structure": "a calculated one from the Alexandria database"}, "ground_state": {"method": "r²SCAN", "program": "our DFT code", "energy_above_hull_meV_per_atom": 0, "magnetic_order": "none"}, "notes_on_the_results": {"notes": ["Aligned by the mean electrostatic potential, HSE06's valence-band top lies 0.75 eV below r²SCAN's, and its conduction-band bottom 0.35 eV above r²SCAN's, whose gap is 2.60 eV with the supercell's settings. These values leave out spin–orbit coupling, which widens the ground state's gap by 0.04 eV. Unless it is said below, a deep level stays put while those edges move, so its depth changes by that edge's shift.", "The formation energies and levels are from single points in our DFT code with r²SCAN, at the same k-point, on the structures that VASP relaxed: the perfect cell's and the defect's at charges of +2, +1 and 0. The elements' energies are our DFT code's too, as the chemical potentials are. The structures, the spins, the orbitals that decide which states count and the relaxation that follows a capture are VASP's. So are r²SCAN's own gap and band edges above, and the energy by which the perfect crystal traps a carrier, which therefore compares only roughly with the energies here.", "The level (+2/0) takes more than one electron at once, but there the charge +1 lies 0.04 eV higher, so near that a negative U isn't shown.", "At a charge of +2, it has 6 O at 2.10 Å, where Sc had 6 O at 2.10 Å. At a charge of 0, it has 6 O at 2.23 Å, where Sc had 6 O at 2.10 Å.", "At a charge of 0 the defect can capture a hole from the valence-band top, which frees 2.21 eV. The atoms then move, by 1.3 amu^½ Å in mass-weighted distance, and give 0.57 eV to phonons, so the emission peaks at 1.64 eV. Of that relaxation, 0.29 eV is the correction for the cell's size, mostly for the ions' polarisation beyond it. The motion and its forces are only those within the cell. By the forces that set off that motion, the phonons' mean energy is 71 meV. That makes the band 0.47 eV wide at half its height in the cold, and 0.51 eV at 300 K. The classical barrier to capture and the Huang–Rhys factor are too sensitive to the small forces that were left on the initial structure to be given. Any error in HSE06's gap passes into these energies. This capture is at the level (+1/0), 2.21 eV above the valence-band top and 1.49 eV below the conduction-band bottom. That isn't among the levels above, since the state at a charge of +1 misses being stable by 0.04 eV where it comes nearest. In that state, with one unpaired electron and 61% of the atoms' spin on one Bi and six O, it has 6 O at 2.18 Å, where Sc had 6 O at 2.10 Å. Stiff modes rule the phonons' mean energy, so a Huang–Rhys factor made from it would be a lower bound. The hole is taken from its band's edge, though by this method it first traps itself in this crystal, by 0.48 eV, which would lower the zero-phonon line by as much. In our tests in GaN, this method's emission peaks were 0.15 to 0.9 eV too low.", "No run was made at a negative charge, since the search stops where PBEsol shows no level of the defect's own for more electrons, so such a state isn't ruled out.", "O₂ is taken as no richer than at 1000 K and 1 bar, and all else is at 0 K. With the Fermi level less than 1.80 eV above the valence-band top its energy is below zero, so it would form until it had pushed the Fermi level back."]}, "run_times": {"this_property": ["Our DFT code, r²SCAN single point, 5 runs: from 10 s (20 atoms, 36 k-points) to 3.2 min (80 atoms, 1 k-point, spin-polarised, charged cell) on 4 vCPUs (Intel Xeon), summing to 6.9 min.", "Our DFT code, HSE06 single point with band energies (20 atoms, 36 k-points, bands at 5 k-points): 91 s on 16 vCPUs (Intel Xeon).", "Our DFT code, r²SCAN single point with band energies (20 atoms, 64 k-points, bands at 4 k-points): 52 s on 4 vCPUs (Intel Xeon).", "Our DFT code, r²SCAN DFPT Γ-point phonons, permittivity and Born charges with their ground state (20 atoms, 60 k-points, 144-point k-mesh for the field's response in a reduced basis): 12 min on 16 vCPUs (Intel Xeon).", "pydefect, finite-size charge corrections, 9 runs: 2 to 3 s each on 4 vCPUs (AMD EPYC), summing to 23 s.", "Its runs, timed or not, include those on the perfect crystal, and any on an element, but not those behind its hull of competing phases."]}}